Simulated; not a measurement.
{"formula": "KAgMoCl6", "space_group": "P-31c", "property": "electric field gradients and quadrupole couplings", "method": {"name": "r²SCAN+U+rVV10 (U = 2.7 eV on Mo)", "program": "dft", "known_error": "In our tests on 74 crystals, none a known magnet or with a U, 83 quadrupole couplings lay typically 10% from the measured ones, but small ones can be far off, and in four salts with nearly degenerate d orbitals Fe's Mössbauer splittings were mostly 1.6 to 3 times too large."}, "notes": ["The gradients are for atoms at rest. Vzz is the tensor's principal value of largest size. A coupling is the size of eQVzz/h, for the isotope's tabulated quadrupole moment Q (Stone, IAEA, INDC(NDS)-0833, 2021).", "The gradients are those of the magnetic state, whose order, uneven filling of the orbitals or slight distortion can give a site a gradient or an asymmetry that the structure's symmetry forbids. Where it makes a site's atoms differ, the largest is given. An NQR line leaves out the hyperfine field of that order, which would split it.", "The remaining notes are on the crystal's structure and ground state.", "r²SCAN+U+rVV10 can choose the wrong magnetic order, or give one to a crystal that really has none."], "caution": "The crystal's structure or ground state is in some doubt; see the notes after the results.", "values": {"sites": {"K": {"Vzz_1e21_V_per_m2": -0.4, "asymmetry": 0.0, "isotope": "39K", "quadrupole_coupling_size_MHz": 0.585, "highest_NQR_line_MHz": 0.292}, "Ag": {"Vzz_1e21_V_per_m2": 2.47, "asymmetry": 0.0}, "Mo": {"Vzz_1e21_V_per_m2": 13.9, "asymmetry": 0.0, "isotope": "95Mo", "quadrupole_coupling_size_MHz": 7.39, "highest_NQR_line_MHz": 2.22}, "Cl": {"Vzz_1e21_V_per_m2": 11.0, "asymmetry": 0.61, "Vzz_axis": "towards a neighbouring Mo", "isotope": "35Cl", "quadrupole_coupling_size_MHz": 21.6, "highest_NQR_line_MHz": 11.5}}}, "structure": {"cell": {"a": 6.755, "c": 12.672}, "sites": [["K", "2b", 0, 0, 0], ["Ag", "2c", "1/3", "2/3", 0.25], ["Mo", "2d", "2/3", "1/3", 0.25], ["Cl", "12i", 0.0357, 0.3844, 0.64]], "relaxed_in": "r²SCAN+U+rVV10 (U = 2.7 eV on Mo)", "starting_structure": "a calculated one from the Alexandria database"}, "ground_state": {"method": "r²SCAN+U+rVV10", "program": "dft", "energy_above_hull_meV_per_atom": 62, "magnetic_order": "ferromagnetic", "kind_of_order_is_decided_in_this_method": false}, "notes_on_the_results": {"notes": ["By Löwdin's projections, Cl's p orbital along the axis of Vzz holds 1.70 electrons, and the two across it 1.89 each on average. These counts move charge from anions to cations, so they compare only between sites with like neighbours, and to about 0.03 electron. In our tests an imbalance of under 0.2 electron followed the gradient poorly.", "The remaining notes are on the crystal's structure and ground state.", "The magnetic order is undecided, since the lowest states are too close to rank with confidence.", "The gap depends on the order: in r²SCAN+U+rVV10 and on the same k-points, another state, with opposed spins and no net moment, has a gap that is 0.06 eV wider.", "The electrons with a U may settle in several states, and this is the lowest that a search found in this cell.", "The gap in r²SCAN+U+rVV10 may be too narrow, but a U on Mo or W can also open a gap in a crystal that is really a metal."]}, "run_times": {"this_property": ["r²SCAN+U+rVV10 single point with electric field gradients (18 atoms, 96 k-points, spin-polarised): 34 s on 16 vCPUs (Intel Xeon).", "r²SCAN+U+rVV10 single point (18 atoms, 96 k-points, spin-polarised): 58 s on 16 vCPUs (Intel Xeon).", "Together these used 25 vCPU-minutes."]}}